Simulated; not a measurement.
{"formula": "Ag4InGa3", "space_group": "Imm2", "property": "electric field gradients and quadrupole couplings", "method": {"name": "r²SCAN", "program": "dft", "known_error": "In our tests on 74 crystals, 83 quadrupole couplings of various elements lay typically 10% from the measured ones, and within 25% four times in five, though small ones can be far off."}, "notes": ["The gradients are for atoms at rest. Vzz is the tensor's principal value of largest size. A coupling is the size of eQVzz/h, for the isotope's tabulated quadrupole moment Q (Stone, IAEA, INDC(NDS)-0833, 2021). A site's number counts its element's sites in the structure's order.", "Spin–orbit coupling is left out, which can move the gradients at and beside In. In our tests it moved some heavy elements' by next to nothing, and Bi's in Bi₂Se₃ by over half."], "caution": "Some of these results are doubtful; see the notes after them.", "structure": {"cell": {"a": 5.836, "b": 9.883, "c": 5.181}, "sites": [["Ag", "4c", 0.2494, 0, 0], ["Ag", "4d", 0, 0.2494, 0.2305], ["In", "2a", 0, 0, 0.5073], ["Ga", "2b", 0, 0.5, 0.024], ["Ga", "4d", 0, 0.278, 0.7318]], "relaxed_in": "r²SCAN", "starting_structure": "a calculated one from the Alexandria database"}, "values": {"sites": {"Ag1": {"Vzz_1e21_V_per_m2": 2.52, "asymmetry": 0.99}, "Ag2": {"Vzz_1e21_V_per_m2": -6.55, "asymmetry": 0.98}, "In": {"Vzz_1e21_V_per_m2": -5.31, "asymmetry": 0.48, "isotope": "115In", "quadrupole_coupling_size_MHz": 99.1, "highest_NQR_line_MHz": 16.2}, "Ga1": {"Vzz_1e21_V_per_m2": -3.48, "asymmetry": 0.79, "Vzz_axis": "along b", "isotope": "69Ga", "quadrupole_coupling_size_MHz": 14.4, "highest_NQR_line_MHz": 7.91}, "Ga2": {"Vzz_1e21_V_per_m2": -9.9, "asymmetry": 0.44, "Vzz_axis": "towards a neighbouring Ag", "isotope": "69Ga", "quadrupole_coupling_size_MHz": 40.9, "highest_NQR_line_MHz": 21.1}}}, "ground_state": {"method": "r²SCAN", "program": "dft", "energy_above_hull_meV_per_atom": 120, "magnetic_order": "none"}, "notes_on_the_results": {"notes": ["By Löwdin's projections, Ga1's p orbital along the axis of Vzz holds 0.80 electrons, and the two across it 0.79 each on average; Ga2's p orbital along the axis of Vzz holds 0.87 electrons, and the two across it 0.68 each on average. These counts move charge from anions to cations, so they compare only between sites with like neighbours, and to about 0.03 electron. In our tests an imbalance of under 0.2 electron followed the gradient poorly.", "At Ag1, Ag2 and In, a coarser mesh of k-points may change the gradient by up to a quarter, or by 0.04 × 10²¹ V/m² where it is small.", "Where the asymmetry is near 1, Vzz's sign and axis say little."]}, "run_times": {"this_property": ["r²SCAN single point with electric field gradients, 2 runs (8 atoms): 13 s (1,440 k-points) and 65 s (3,456 k-points) on 16 vCPUs.", "r²SCAN single point (8 atoms, 600 k-points): 70 s on 4 vCPUs (Intel Xeon).", "Together these used 25 vCPU-minutes."]}}